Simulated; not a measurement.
{"formula": "Ba2NiGe", "space_group": "R3m", "property": "band gap", "method": {"name": "HSE06, without phonons or spin–orbit coupling", "program": "dft", "known_error": "In our tests HSE06 closed several narrow gaps, of up to 0.3 eV, and an optical one of 0.75 eV. A zero can also be false where the real crystal has a lower symmetry."}, "structure": {"cell": {"a": 4.296, "c": 26.504}, "sites": [["Ba", "3a", 0, 0, 0], ["Ba", "3a", 0, 0, 0.1609], ["Ni", "3a", 0, 0, 0.4137], ["Ge", "3a", 0, 0, 0.7472]], "relaxed_in": "r²SCAN+rVV10", "starting_structure": "a calculated one from the Alexandria database"}, "values": {"band_gap_eV": 0.0}, "ground_state": {"method": "r²SCAN+rVV10", "program": "dft", "energy_above_hull_meV_per_atom": 108, "band_gap_eV": 0.0, "magnetic_order": "none"}, "run_times": {"this_property": ["HSE06 single point with band energies (4 atoms, 100 k-points, bands at 5 k-points): 20 s on 16 vCPUs (AMD EPYC)."]}}